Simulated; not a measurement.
{"material": "amorphous Mg₀.₇Zr₀.₃O₁.₃ on 4H-SiC", "family": "amorphous insulators on GaN and silicon carbide", "design": {"channel": "4H-SiC", "host": "Mg", "guest": "Zr", "share": 0.3, "nitrogen": 0}, "what": "one cell of amorphous Mg₀.₇Zr₀.₃O₁.₃", "formula": "Mg35Zr15O65", "method": "Quenched from the melt with the learned potential PET-MAD, which also gave the vibrations, and relaxed with its cell in r²SCAN (our DFT code). The gap with vibrations is from one snapshot, so its difference from the gap at rest is noisy. A gap is at Γ. It passes over one filled level for every 20 anions, and up to as many empty ones that are spread over fewer than ten atoms. The optical permittivity is from r²SCAN in VASP.", "check_against_measurements": {"summary": "Barriers for holes were compared with 18 photoemission values from three groups, mostly of simple oxides on GaN. A change of insulator within one group's values was 0.63 eV off, against 1.03 eV for predicting no change, but among the metal oxides alone it was hardly better than predicting no change. Barriers for electrons failed the same check (1.6 eV off, no better than no change), and oxynitrides, the interface's own dipole and the other properties are unchecked.", "properties": {"barrier for holes": {"bar": "missed, with an error in a change of 0.63 eV, where 0.5 was allowed and predicting no change gives 1.03", "least_change_taken_as_resolved": "0.65 eV"}}, "failed": {"barrier for electrons": "an error in a change of 1.63 eV, against a bar of 0.50 and 1.60 for predicting no change"}}, "known_limit": "Against 12 measured cases on GaN and SiC, ten of this method's conduction edges were within about 0.8 eV, as often high as low. MgO's was about 3 eV too low, and that of an oxide of Al and Ti 1.5 eV too high. So a change in the barrier for electrons between insulators was no better than predicting none.", "caveats": ["By our own rule, a cell is partly crystallised if its cations' strongest Bragg peak is over half a perfect crystal's. Glassy ones have 0.15 to 0.4 of it, and some lie between.", "The hybrid's gaps of these glasses can miss those of real films by about 2 eV either way. Silica's is 9.9 eV against a measured 8.9 (Afanas'ev and Stesmans, 2000), and MgO's barriers on GaN are 2.3 eV for holes and 0.1 for electrons, against a measured 1.2 and 2.8 (Supardan and colleagues, 2019)."], "quench_ps": 14.4, "partly_crystallised": false, "density_g_cm3": 3.9, "optical_permittivity_zz": 3.488, "gap_ev": {"r2scan": 4.123, "hse06": 5.143, "dielectric_dependent_pbe0": 6.23, "dielectric_dependent_pbe0_with_vibrations": 6.026}, "cations": {"Mg": {"anions_around": 4.829, "median_bond_angstrom": 2.034}, "Zr": {"anions_around": 6.133, "median_bond_angstrom": 2.111}}, "largest_force_left_ev_angstrom": 0.04, "structure_from_learned_potential": {"lattice_angstrom": [[11.159, 0.0, 0.0], [0.0, 11.159, 0.0], [0.0, 0.0, 11.159]], "sites_fractional": [["O", 0.7553, 0.461, 0.5149], ["O", 0.1202, 0.2262, 0.7849], ["Zr", 0.7229, 0.5432, 0.341], ["O", 0.4874, 0.5902, 0.1446], ["Mg", 0.3763, 0.5897, 0.9772], ["Mg", 0.6037, 0.7904, 0.3445], ["Mg", 0.6351, 0.8549, 0.6419], ["Mg", 0.0581, 0.9761, 0.3476], ["O", 0.4798, 0.2649, 0.1573], ["Zr", 0.1877, 0.5427, 0.7153], ["O", 0.9977, 0.9827, 0.852], ["Mg", 0.3681, 0.2896, 0.6381], ["Zr", 0.9165, 0.6682, 0.7475], ["O", 0.742, 0.7126, 0.2632], ["Mg", 0.6797, 0.5941, 0.6187], ["Mg", 0.0619, 0.5395, 0.2649], ["Mg", 0.7018, 0.4525, 0.8498], ["O", 0.1163, 0.4644, 0.8664], ["O", 0.1744, 0.3795, 0.5937], ["Mg", 0.6024, 0.3641, 0.5402], ["O", 0.0917, 0.4, 0.3851], ["Mg", 0.7993, 0.1796, 0.5972], ["O", 0.3704, 0.3973, 0.9951], ["Mg", 0.4835, 0.3606, 0.8567], ["O", 0.4274, 0.3616, 0.4904], ["O", 0.1791, 0.9388, 0.0006], ["Mg", 0.2366, 0.3267, 0.8767], ["Zr", 0.5247, 0.0865, 0.1545], ["O", 0.5877, 0.4418, 0.6965], ["O", 0.0412, 0.8456, 0.4745], ["O", 0.2272, 0.2139, 0.2499], ["O", 0.3031, 0.8295, 0.587], ["O", 0.6903, 0.1025, 0.2314], ["Mg", 0.2749, 0.1089, 0.3846], ["O", 0.6236, 0.3884, 0.3007], ["O", 0.9436, 0.2754, 0.6304], ["O", 0.0781, 0.3767, 0.1489], ["O", 0.6672, 0.8963, 0.47], ["O", 0.8148, 0.7485, 0.6134], ["Mg", 0.2226, 0.7842, 0.4176], ["Mg", 0.3888, 0.9128, 0.2776], ["Mg", 0.435, 0.7063, 0.5212], ["Zr", 0.8319, 0.6984, 0.1077], ["Zr", 0.8579, 0.8872, 0.4904], ["O", 0.663, 0.2061, 0.4895], ["O", 0.7516, 0.6071, 0.7892], ["O", 0.9677, 0.7068, 0.921], ["O", 0.0945, 0.7053, 0.7025], ["Mg", 0.2017, 0.0709, 0.1274], ["O", 0.2186, 0.194, 0.9958], ["Mg", 0.5422, 0.7483, 0.0978], ["Mg", 0.9864, 0.3592, 0.789], ["Zr", 0.5679, 0.4295, 0.1008], ["O", 0.4029, 0.7537, 0.3519], ["O", 0.8969, 0.868, 0.1056], ["O", 0.9714, 0.51, 0.6736], ["O", 0.0366, 0.077, 0.1931], ["O", 0.3426, 0.4306, 0.2798], ["Mg", 0.3686, 0.9275, 0.9812], ["Mg", 0.3383, 0.6128, 0.2401], ["O", 0.6057, 0.6365, 0.4518], ["Zr", 0.9377, 0.4237, 0.5026], ["O", 0.7387, 0.5055, 0.1326], ["Mg", 0.3719, 0.7918, 0.771], ["O", 0.518, 0.998, 0.6319], ["O", 0.3067, 0.6353, 0.8143], ["O", 0.4547, 0.0931, 0.3442], ["O", 0.2941, 0.1566, 0.5541], ["Mg", 0.0199, 0.8669, 0.9789], ["O", 0.861, 0.3697, 0.9102], ["O", 0.0852, 0.135, 0.4279], ["O", 0.9679, 0.5797, 0.1196], ["Mg", 0.3361, 0.0015, 0.6334], ["Mg", 0.0917, 0.5836, 0.9958], ["O", 0.5287, 0.7125, 0.6869], ["O", 0.5426, 0.5347, 0.9127], ["Mg", 0.4451, 0.5471, 0.7217], ["O", 0.879, 0.9734, 0.335], ["O", 0.6865, 0.9093, 0.8006], ["O", 0.5533, 0.8887, 0.2016], ["Zr", 0.0311, 0.2482, 0.2797], ["Mg", 0.6874, 0.9217, 0.9749], ["Mg", 0.5785, 0.0543, 0.467], ["Zr", 0.2639, 0.4581, 0.4466], ["Mg", 0.7675, 0.2228, 0.9345], ["Mg", 0.4647, 0.2966, 0.3313], ["Mg", 0.7375, 0.2462, 0.3234], ["O", 0.905, 0.5437, 0.3619], ["O", 0.5431, 0.0302, 0.9729], ["O", 0.3631, 0.0091, 0.1339], ["Zr", 0.5614, 0.0758, 0.7914], ["Mg", 0.6077, 0.6964, 0.8609], ["O", 0.7256, 0.1561, 0.768], ["O", 0.8899, 0.2812, 0.4003], ["Mg", 0.1279, 0.8552, 0.6268], ["O", 0.3358, 0.4122, 0.7585], ["O", 0.7959, 0.0589, 0.9902], ["O", 0.2355, 0.571, 0.0971], ["O", 0.3343, 0.9694, 0.8117], ["O", 0.228, 0.9433, 0.3356], ["Mg", 0.8959, 0.409, 0.0843], ["Zr", 0.1128, 0.1879, 0.5991], ["O", 0.1481, 0.0218, 0.6701], ["O", 0.4477, 0.7733, 0.949], ["O", 0.6265, 0.3233, 0.9607], ["Zr", 0.1618, 0.0569, 0.8575], ["O", 0.8624, 0.014, 0.6099], ["O", 0.452, 0.2091, 0.7707], ["Mg", 0.838, 0.0104, 0.7894], ["Zr", 0.2613, 0.3523, 0.1318], ["Zr", 0.8557, 0.0488, 0.164], ["O", 0.6916, 0.7501, 0.0066], ["O", 0.8708, 0.2448, 0.1697], ["O", 0.1979, 0.6146, 0.3596], ["O", 0.3243, 0.575, 0.5748]]}, "structure_after_r2scan": {"lattice_angstrom": [[11.035, 0.151, -0.127], [0.151, 11.153, -0.167], [-0.127, -0.167, 11.279]], "sites_fractional": [["O", 0.7629, 0.4594, 0.5111], ["O", 0.1163, 0.2298, 0.785], ["Zr", 0.7336, 0.5399, 0.3428], ["O", 0.4941, 0.5871, 0.1426], ["Mg", 0.3751, 0.5987, 0.9724], ["Mg", 0.6005, 0.7832, 0.3465], ["Mg", 0.6387, 0.8506, 0.6408], ["Mg", 0.0571, 0.9823, 0.3548], ["O", 0.4699, 0.2574, 0.1556], ["Zr", 0.1836, 0.5442, 0.7136], ["O", 0.9979, 0.9821, 0.8473], ["Mg", 0.388, 0.2884, 0.639], ["Zr", 0.9121, 0.6732, 0.7494], ["O", 0.7439, 0.7088, 0.2649], ["Mg", 0.6798, 0.5881, 0.6173], ["Mg", 0.0609, 0.5433, 0.2674], ["Mg", 0.6973, 0.4481, 0.8439], ["O", 0.1136, 0.4725, 0.864], ["O", 0.1551, 0.39, 0.5839], ["Mg", 0.6038, 0.371, 0.5202], ["O", 0.0958, 0.4018, 0.3736], ["Mg", 0.7904, 0.1815, 0.6194], ["O", 0.3604, 0.4032, 0.9959], ["Mg", 0.477, 0.363, 0.8691], ["O", 0.4216, 0.3548, 0.484], ["O", 0.1804, 0.9424, 0.993], ["Mg", 0.2329, 0.3317, 0.8742], ["Zr", 0.5226, 0.077, 0.1597], ["O", 0.5876, 0.4341, 0.6815], ["O", 0.0397, 0.849, 0.4728], ["O", 0.2329, 0.2057, 0.2502], ["O", 0.3018, 0.8271, 0.5879], ["O", 0.6922, 0.1121, 0.2232], ["Mg", 0.2753, 0.1113, 0.3905], ["O", 0.6181, 0.3811, 0.3108], ["O", 0.9384, 0.2761, 0.6221], ["O", 0.0881, 0.3756, 0.1431], ["O", 0.6625, 0.8944, 0.4696], ["O", 0.8121, 0.7567, 0.6174], ["Mg", 0.2225, 0.7863, 0.4185], ["Mg", 0.3873, 0.909, 0.2799], ["Mg", 0.4357, 0.7003, 0.5211], ["Zr", 0.8391, 0.704, 0.1141], ["Zr", 0.8543, 0.8912, 0.4893], ["O", 0.6654, 0.2032, 0.4959], ["O", 0.7511, 0.6015, 0.7854], ["O", 0.9633, 0.7122, 0.9236], ["O", 0.0882, 0.7093, 0.7025], ["Mg", 0.2002, 0.0648, 0.1259], ["O", 0.2207, 0.192, 0.9952], ["Mg", 0.5469, 0.744, 0.0974], ["Mg", 0.9807, 0.3665, 0.7856], ["Zr", 0.572, 0.4215, 0.1193], ["O", 0.4065, 0.7526, 0.3534], ["O", 0.9112, 0.8653, 0.1176], ["O", 0.9686, 0.5138, 0.6735], ["O", 0.0407, 0.0705, 0.199], ["O", 0.3408, 0.4325, 0.2723], ["Mg", 0.3674, 0.9243, 0.9794], ["Mg", 0.3372, 0.6155, 0.2339], ["O", 0.6081, 0.6316, 0.4505], ["Zr", 0.9509, 0.4239, 0.5013], ["O", 0.7427, 0.4888, 0.15], ["Mg", 0.3731, 0.7901, 0.7647], ["O", 0.5171, 0.0005, 0.6347], ["O", 0.3056, 0.6395, 0.8088], ["O", 0.457, 0.0937, 0.3465], ["O", 0.2971, 0.1586, 0.5618], ["Mg", 0.0208, 0.871, 0.9777], ["O", 0.8571, 0.3672, 0.9058], ["O", 0.0865, 0.1467, 0.4274], ["O", 0.969, 0.576, 0.1177], ["Mg", 0.3334, 0.9994, 0.6334], ["Mg", 0.094, 0.5949, 0.9954], ["O", 0.53, 0.7106, 0.683], ["O", 0.5345, 0.5356, 0.8922], ["Mg", 0.4469, 0.5436, 0.7242], ["O", 0.8739, 0.9862, 0.3418], ["O", 0.682, 0.9035, 0.8034], ["O", 0.5564, 0.8856, 0.2048], ["Zr", 0.0346, 0.2509, 0.2691], ["Mg", 0.6828, 0.9155, 0.9742], ["Mg", 0.5763, 0.0541, 0.4757], ["Zr", 0.2637, 0.46, 0.4421], ["Mg", 0.7726, 0.2202, 0.9523], ["Mg", 0.4573, 0.2894, 0.3277], ["Mg", 0.7337, 0.2383, 0.3392], ["O", 0.9139, 0.5561, 0.374], ["O", 0.5403, 0.0295, 0.979], ["O", 0.361, 0.9986, 0.1367], ["Zr", 0.556, 0.072, 0.7993], ["Mg", 0.6082, 0.6944, 0.858], ["O", 0.7199, 0.1534, 0.7822], ["O", 0.8911, 0.2984, 0.3744], ["Mg", 0.1239, 0.8543, 0.6273], ["O", 0.331, 0.4106, 0.7539], ["O", 0.7985, 0.0444, 0.9913], ["O", 0.2397, 0.6229, 0.0869], ["O", 0.337, 0.9696, 0.8107], ["O", 0.2305, 0.9455, 0.3462], ["Mg", 0.9017, 0.4071, 0.0766], ["Zr", 0.1137, 0.1909, 0.6005], ["O", 0.1462, 0.0236, 0.6671], ["O", 0.4575, 0.775, 0.9455], ["O", 0.6258, 0.3278, 0.972], ["Zr", 0.1603, 0.058, 0.8538], ["O", 0.8532, 0.0135, 0.6158], ["O", 0.4489, 0.2102, 0.7839], ["Mg", 0.8319, 0.0051, 0.7948], ["Zr", 0.2694, 0.3318, 0.1279], ["Zr", 0.8589, 0.0484, 0.1645], ["O", 0.6976, 0.745, 0.0084], ["O", 0.8838, 0.2368, 0.1403], ["O", 0.2001, 0.6169, 0.3575], ["O", 0.3236, 0.5725, 0.5737]]}, "run_times": ["r²SCAN and HSE06 on the channel's crystal in our DFT code (8 atoms): 8 s on 16 vCPUs (Intel Xeon).", "melt, quench and vibrations of the glass with PET-MAD, 6 runs (115 atoms): 1,404 to 2,401 s each on 4 vCPUs (AMD EPYC, Intel Xeon).", "r²SCAN relaxation of the glass in our DFT code, 6 runs (115 atoms): 132 to 711 s each on 16 vCPUs (AMD EPYC, Intel Xeon).", "levels of the glass in our DFT code, once with HSE06 and twice with dielectric-dependent PBE0, 6 runs (115 atoms): 248 to 459 s each on 16 vCPUs (AMD EPYC, Intel Xeon).", "melt and quench of the insulator on the channel with PET-MAD, 10 runs (288 atoms): 887 to 1,908 s each on 16 vCPUs (AMD EPYC, Intel Xeon).", "r²SCAN relaxation of the stack in our DFT code, 10 runs (384 atoms): 233 to 343 s each on 16 vCPUs (AMD EPYC)."]}